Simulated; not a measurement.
{"subject": "Diffusion of one Mo adatom at a close-packed step, with Mn in every second site of its edge, of Mo(110)", "series": ["Mo adatoms at a close-packed step of Mo(110), with a solute in its edge, in which the solute changes"], "substrate": "The cell has Mn₂Mo₇₈ and one adatom, in 10.84 × 11.71 Å at 90°, and is 24.6 Å high. It was cut from the bcc crystal (a = 3.130 Å in PBEsol), with close-packed rows along x, and its lowest 40 atoms are held. The slab is the vicinal (5 4 1) face, whose straight steps have no kinks and lie only four or five rows apart. The added element's arrangement is a chosen model, and wasn't compared with others, such as mixed, clustered or misfitted ones. In PBEsol the slab's moments of over 0.3 μB are of both signs. The clean slab was relaxed in each semilocal method, also from one random shake, which found nothing lower by over 0.02 eV. No other reconstruction was tried, whatever the real face does.", "method": {"PBEsol": "Plane-wave PAW in the DFT code, with a cutoff of 420 eV (the middle of a smooth one), 3 × 3 k-points centred on Γ, Gaussian smearing of 0.15 eV extrapolated to zero, and a dipole correction. Spin is collinear, with a free moment. Each site and saddle is converged to 0.03 eV/Å on DFT's own forces, and each saddle's DFT curvature along its path is negative or nearly zero, unless a doubt says otherwise. Forces had an SCF tolerance of 1e-6 eV an atom, which is looser than the default. Each energy had the default, and the program's search for lower electronic states. In a magnetic slab that search keeps the order of the slab's moments.", "r²SCAN+rVV10": "Converged in the same way at its own lattice constant (+0.4%), with a cutoff of 510 eV. PBEsol's points didn't give its barriers, so it had a search of its own, from those paths.", "RPBE": "Converged in the same way at its own lattice constant (+1.4%), with a cutoff of 420 eV. Its points began at PBEsol's, and it had no search of its own for other sites or paths.", "search": "The learned potential PET-OMat-S v1.0.0, corrected to this case's 201 PBEsol points, proposed the structures. From 46 unlike places it found 17 sites and traced 18 paths between sites, and 5 exchanges with one surface atom, of which DFT followed the lowest if it came within about 0.6 eV of the hops. Every energy here is DFT's, but which sites a saddle joins, and the stability of each point in other directions, rest on that corrected potential.", "left_out": "The energies have no zero-point or thermal part, and no spin–orbit coupling. The cell is neutral, and the surface has no defects but those named."}, "known_errors": ["Against 5 measured barriers along steps, r²SCAN+rVV10's median error is 35% (0.27 eV), and against 10 measured Ehrlich–Schwoebel barriers it is 0.15 eV (120% of their mean size), with 0.68 eV the worst. PBEsol's are 39% and 136%, and RPBE's 30% and 98%. Always guessing the median measured value would err by 18% and 0.05 eV (44%), so both miss our marks. It was noticed afterwards that one measured descent probably counts from a trap at the step's brink. Counted so, r²SCAN+rVV10's median error falls to 0.10 eV (85%), which still misses. Real steps have kinks, at which descent can be easier. On flat faces, mostly of metals, r²SCAN+rVV10's barriers have a median error of 26% against 87 measurements, which misses our mark of 20%.", "Against 26 measured adsorption energies of metal atoms, nearly all on metals, r²SCAN+rVV10's median error is 26% (0.53 eV; always guessing the measured median gives 15%), and it binds too strongly in 21. That misses our mark of 10%.", "A harder search from other starts, begun on another potential, was made for 7 random cases of this sort (1 slower one had not ended, and may do worse). It changed none of 27 barriers by over 0.03 eV, and 1 more had a value in only one of the searches. Rearranged structures are only met by chance, and it met one over 0.1 eV below the usual search's lowest in none of those cases.", "In 4 random cases at steps, one more layer with a finer k-mesh and more vacuum changed barriers by a mean of 0.02 eV (4% of their mean size) and at most 0.05 eV, and adsorption energies by a mean of 0.01 eV (1% or less of their mean size) and at most 0.01 eV. It changed one case's Ehrlich–Schwoebel barriers by more, from +0.09 to -0.06 eV by a hop, and from -0.07 to -0.16 by exchange. Wider terraces weren't tried. "], "meanings": "An adsorption energy is from the clean slab and the free atom, and is negative where the atom binds. The terrace's hop runs along the step, between the first and second rows behind the edge's own. A barrier for descending counts from the lowest site at the brink, or from the terrace's if the brink has none. An Ehrlich–Schwoebel barrier is the descent's saddle less that of the terrace's hop. In an exchange the adatom takes the place of an atom of the edge, and pushes it out to the step's foot. Exchange on the terrace and along the foot isn't covered, though on some (100) faces it is the terrace's easier move.", "doubts": ["Some of these results are doubtful; see the notes after them."], "energies_eV": {"barrier for hopping on the terrace": {"PBEsol": 0.651, "r²SCAN+rVV10": 0.617, "RPBE": 0.597}, "barrier for hopping along the step's foot": {"PBEsol": 0.702, "r²SCAN+rVV10": 0.745, "RPBE": 0.674}, "barrier for descending by a hop": {"PBEsol": 1.063, "RPBE": 1.061}, "Ehrlich–Schwoebel barrier, by a hop": {"PBEsol": 0.601, "RPBE": 0.906}, "barrier for descending by exchange": {"PBEsol": 0.543, "RPBE": 0.435}, "Ehrlich–Schwoebel barrier, by exchange": {"PBEsol": 0.082, "r²SCAN+rVV10": 0.241, "RPBE": 0.28}, "energy at the step's foot, from the terrace": {"PBEsol": -0.7, "r²SCAN+rVV10": -0.785, "RPBE": -0.593}, "adsorption energy at the step's foot": {"PBEsol": -6.57, "r²SCAN+rVV10": -5.517, "RPBE": -5.222}}, "not_found": ["r²SCAN+rVV10 has no barrier for descending by a hop, as it didn't converge on the starting site.", "r²SCAN+rVV10 has no barrier for descending by exchange, as it didn't converge on the starting site."], "agreement_between_methods": ["The barrier for hopping along the step's foot spans 0.071 eV among these 3 methods, or 10% of their mean size.", "The adsorption energy at the step's foot spans 1.348 eV among these 3 methods, or 23% of their mean size.", "Of descent by a hop and descent by exchange, descent by exchange is lower in PBEsol and RPBE.", "They agree on the sign of each energy that more than one of them gives."], "rates_per_second": {"about": "At 25, 100, 250 and 400 °C, for crossing one copy of that saddle from the site that its barrier counts from, by transition-state theory with no tunnelling or recrossing. Every method takes PBEsol's prefactors, which treat the adatom alone, on a held slab, as a quantum harmonic oscillator. The prefactors haven't been checked against measurements, and an error of 0.1 eV in a barrier changes a rate 49-fold at 25 °C and 5.6-fold at 400 °C.", "hopping on the terrace": {"prefactor": "2.0e12, 2.0e12, 2.0e12, 2.0e12 (from vibrations of 1.8, 4.1 and 7.2 THz at the site, and 3.8 and 7.2 THz across the saddle)", "PBEsol": "2.0e1, 3.2e3, 1.1e6, 2.7e7", "r²SCAN+rVV10": "7.5e1, 9.3e3, 2.3e6, 4.8e7", "RPBE": "1.6e2, 1.7e4, 3.6e6, 6.8e7", "fastest_over_slowest": "8.2, 5.4, 3.3, 2.5"}, "hopping along the step's foot": {"prefactor": "2.9e12, 2.9e12, 2.9e12, 2.9e12 (from vibrations of 2.5, 3.1 and 6.5 THz at the site, and 2.8 and 6.4 THz across the saddle)", "PBEsol": "3.9e0, 9.5e2, 4.9e5, 1.6e7", "r²SCAN+rVV10": "7.4e-1, 2.5e2, 1.9e5, 7.6e6", "RPBE": "1.2e1, 2.3e3, 9.2e5, 2.6e7", "fastest_over_slowest": "16, 9.1, 4.8, 3.4"}, "descending by a hop": {"prefactor": "2.2e12, 2.2e12, 2.2e12, 2.2e12 (from vibrations of 2.3, 3.6 and 7.1 THz at the site, and 3.8 and 7.1 THz across the saddle)", "PBEsol": "2.4e-6, 9.6e-3, 1.3e2, 2.4e4", "RPBE": "2.5e-6, 1.0e-2, 1.3e2, 2.5e4", "fastest_over_slowest": "1.1, 1.1, 1, 1"}, "descending by exchange": {"prefactor": "2.0e12, 2.0e12, 2.0e12, 2.0e12 (assumed to be that for hopping on the terrace, so these rates may be tenfold off or more)", "PBEsol": "1.3e3, 9.3e4, 1.2e7, 1.7e8", "RPBE": "8.9e4, 2.7e6, 1.3e8, 1.1e9", "fastest_over_slowest": "67, 29, 11, 6.4"}}, "sites_and_saddles_in_PBEsol": {"terrace site": {"nearest_neighbours_A": "2 Mo at 2.36, 1 Mo at 2.78", "distance_beyond_the_edge's_row_A": -3.74, "height_over_the_edge's_row_A": 1.9, "most_displaced_atom_of_the_slab": "Mo, by 0.10 Å", "adatom's_Bader_charge_e": -0.1, "adatom's_Hirshfeld_moment_muB_along_the_top_layer's": 0.02, "change_in_the_work_function_eV": -0.29, "atoms_around_the_adatom_A": "Mo 0.00 0.00 0.00; Mo -0.88 -1.59 -1.50; Mo 0.93 0.90 -1.97; Mo -1.81 0.92 -1.90; Mo 1.84 -1.61 -1.45; Mo 0.00 -0.77 -3.85"}, "saddle on the terrace": {"energy_over_the_terrace_site_eV": 0.651, "nearest_neighbours_A": "1 Mo at 2.32, 1 Mo at 2.34", "distance_beyond_the_edge's_row_A": -3.69, "height_over_the_edge's_row_A": 1.92, "most_displaced_atom_of_the_slab": "Mo, by 0.14 Å", "adatom's_Bader_charge_e": -0.07, "adatom's_Hirshfeld_moment_muB_along_the_top_layer's": 0.03, "change_in_the_work_function_eV": -0.26, "adatom's_rough_share_of_the_motion_along_the_path": 0.94, "atoms_around_the_adatom_A": "Mo 0.00 0.00 0.00; Mo -0.46 1.04 -2.02; Mo 0.46 -1.68 -1.56; Mo -2.19 -1.43 -1.48; Mo 2.21 0.90 -1.93; Mo 3.16 -1.52 -1.51; Mo -3.19 1.00 -1.98; Mo 1.35 -0.69 -3.86; Mo -1.37 -0.73 -3.85"}, "site at the brink": {"energy_over_the_terrace_site_eV": 0.19, "nearest_neighbours_A": "1 Mn at 2.16, 1 Mo at 2.42, 1 Mo at 2.65", "distance_beyond_the_edge's_row_A": -1.01, "height_over_the_edge's_row_A": 1.71, "most_displaced_atom_of_the_slab": "Mo, by 0.13 Å", "adatom's_Bader_charge_e": -0.08, "adatom's_Hirshfeld_moment_muB_along_the_top_layer's": -0.02, "change_in_the_work_function_eV": -0.25, "atoms_around_the_adatom_A": "Mo 0.00 0.00 0.00; Mn -0.62 -1.26 -1.64; Mo 1.18 1.11 -1.80; Mo -1.55 1.19 -1.79; Mo 2.09 -1.29 -1.43; Mo -3.16 -1.31 -1.46; Mo 0.27 -0.54 -3.72"}, "saddle of the descent by a hop": {"energy_over_the_terrace_site_eV": 1.252, "nearest_neighbours_A": "1 Mn at 2.03, 1 Mo at 2.34", "distance_beyond_the_edge's_row_A": 0.6, "height_over_the_edge's_row_A": 1.37, "most_displaced_atom_of_the_slab": "Mn, by 0.21 Å", "adatom's_Bader_charge_e": 0.07, "adatom's_Hirshfeld_moment_muB_along_the_top_layer's": -0.03, "change_in_the_work_function_eV": -0.26, "adatom's_rough_share_of_the_motion_along_the_path": 0.95, "atoms_around_the_adatom_A": "Mo 0.00 0.00 0.00; Mn -1.13 0.39 -1.64; Mo 1.84 0.35 -1.41; Mo 0.74 2.74 -1.80; Mo 0.74 -1.42 -3.07; Mo -0.11 1.11 -3.69; Mo -1.94 2.81 -1.80; Mo -3.65 0.32 -1.43; Mo -1.95 -1.48 -3.13"}, "saddle of the descent by exchange": {"energy_over_the_terrace_site_eV": 0.733, "nearest_neighbours_A": "1 Mn at 2.16, 1 Mo at 2.48, 1 Mo at 2.54, 1 Mo at 2.66", "distance_beyond_the_edge's_row_A": -0.82, "height_over_the_edge's_row_A": 1.21, "most_displaced_atom_of_the_slab": "Mn, by 0.81 Å", "adatom's_Bader_charge_e": -0.12, "adatom's_Hirshfeld_moment_muB_along_the_top_layer's": -0.24, "change_in_the_work_function_eV": -0.18, "adatom's_rough_share_of_the_motion_along_the_path": 0.14, "atoms_around_the_adatom_A": "Mo 0.00 0.00 0.00; Mn -0.53 -1.82 -1.02; Mo 1.33 1.53 -1.43; Mo -1.49 1.50 -1.40; Mo 2.22 -1.07 -0.98; Mo 0.31 -0.31 -3.12; Mo -3.16 -1.03 -1.04; Mo -2.36 -0.29 -3.20; Mo 1.27 -2.80 -2.70"}, "site at the step's foot": {"energy_over_the_terrace_site_eV": -0.7, "nearest_neighbours_A": "1 Mo at 2.37, 1 Mo at 2.56, 1 Mo at 2.59", "distance_beyond_the_edge's_row_A": 2.49, "height_over_the_edge's_row_A": -0.1, "most_displaced_atom_of_the_slab": "Mo, by 0.14 Å", "adatom's_Bader_charge_e": -0.12, "adatom's_Hirshfeld_moment_muB_along_the_top_layer's": 0.03, "change_in_the_work_function_eV": -0.1, "atoms_around_the_adatom_A": "Mo 0.00 0.00 0.00; Mo 0.79 0.70 -2.13; Mo -0.99 2.34 -0.32; Mo -1.04 -1.75 -1.60; Mo -2.01 0.70 -2.01; Mo 1.68 -1.82 -1.61; Mn 1.68 2.42 -0.34; Mo -0.15 3.20 -2.54; Mo 3.48 0.73 -2.03; Mo -0.18 -0.97 -4.00"}, "saddle along the step's foot": {"energy_over_the_terrace_site_eV": 0.002, "nearest_neighbours_A": "1 Mo at 2.35, 1 Mo at 2.49, 1 Mo at 2.58", "distance_beyond_the_edge's_row_A": 2.5, "height_over_the_edge's_row_A": -0.12, "most_displaced_atom_of_the_slab": "Mo, by 0.18 Å", "adatom's_Bader_charge_e": -0.08, "adatom's_Hirshfeld_moment_muB_along_the_top_layer's": 0.04, "change_in_the_work_function_eV": -0.06, "adatom's_rough_share_of_the_motion_along_the_path": 0.94, "atoms_around_the_adatom_A": "Mo 0.00 0.00 0.00; Mo -0.36 0.78 -2.19; Mo 0.60 -1.82 -1.60; Mo 0.66 2.48 -0.30; Mo -2.08 -1.77 -1.59; Mo 2.39 0.67 -1.97; Mn -2.02 2.44 -0.34; Mo -3.02 0.68 -2.00; Mo 3.32 -1.80 -1.62; Mn 3.32 2.49 -0.35"}}, "clean_surface": {"work_function_eV": {"PBEsol": 4.46, "r²SCAN+rVV10": 4.44, "RPBE": 4.17}, "largest_Hirshfeld_moment_of_an_atom_muB": {"PBEsol": 2.84, "r²SCAN+rVV10": 4.0, "RPBE": 3.51}}, "free_atom": {"moment_muB": {"PBEsol": 6.0, "r²SCAN+rVV10": 6.0, "RPBE": 6.0}}, "notes_on_the_results": {"doubts": ["The search in r²SCAN+rVV10 ended with a site or path that DFT hadn't converged and that might change a barrier."]}, "run_times": ["r²SCAN+rVV10 relaxation of a bulk metal in the DFT code (1 atoms): 9 s on 8 vCPUs (AMD EPYC).", "r²SCAN+rVV10 relaxation of a clean slab (80 atoms): 5,384 s on 16 vCPUs (AMD EPYC).", "PBEsol relaxation of a bulk metal in the DFT code (1 atoms): 7 s on 8 vCPUs (AMD EPYC).", "PBEsol relaxation of a clean slab, 2 runs (80 atoms): 310 to 682 s each on 16 vCPUs (AMD EPYC).", "search for sites and paths on the learned potential PET-OMat-S v1.0.0 (81 atoms): 633 s on 8 vCPUs (Intel Xeon).", "PBEsol single points that steer the search in the DFT code, 26 runs (81 atoms): 332 to 1,141 s each on 16 vCPUs (AMD EPYC, Intel Xeon).", "search for sites and paths on the learned potential PET-OMat-S v1.0.0, corrected to the DFT points so far, 24 runs (81 atoms): 216 to 1,191 s each on 16 vCPUs (AMD EPYC, Intel Xeon).", "PBEsol points that settle a minimum, and its search for lower states, in the DFT code, 10 runs (81 atoms): 635 to 1,716 s each on 16 vCPUs (AMD EPYC, Intel Xeon).", "PBEsol points that settle a saddle, and its search for lower states, in the DFT code, 20 runs (81 atoms): 629 to 3,988 s each on 16 vCPUs (AMD EPYC, Intel Xeon).", "PBEsol single point of a clean slab, with the search for lower states, in the DFT code (80 atoms): 740 s on 16 vCPUs (AMD EPYC).", "PBEsol states of a free atom in the DFT code (1 atoms): 10 s on 8 vCPUs (AMD EPYC).", "PBEsol single points for the adatom's vibrations in the DFT code, 6 runs (81 atoms): 407 to 984 s each on 16 vCPUs (AMD EPYC, Intel Xeon).", "r²SCAN+rVV10 single point of a clean slab, with the search for lower states, in the DFT code (80 atoms): 3,851 s on 16 vCPUs (AMD EPYC).", "r²SCAN+rVV10 states of a free atom in the DFT code (1 atoms): 32 s on 8 vCPUs (AMD EPYC).", "r²SCAN+rVV10 points that settle a minimum, and its search for lower states, in the DFT code, 5 runs (81 atoms): 1,986 to 13,479 s each on 16 vCPUs (AMD EPYC, Intel Xeon, Intel Xeon 6975P-C).", "r²SCAN+rVV10 points that settle a saddle, and its search for lower states, in the DFT code, 16 runs (81 atoms): 1,900 to 14,079 s each on 16 vCPUs (AMD EPYC, AMD EPYC 9755, Intel Xeon, Intel Xeon 6975P-C, Intel Xeon Platinum 8488C).", "r²SCAN+rVV10 points that settle a minimum, and its search for lower states, in the DFT code, 6 runs (81 atoms): 2,471 to 9,303 s each on 32 vCPUs (AMD EPYC, AMD EPYC 9755, Intel Xeon).", "r²SCAN+rVV10 points that settle a saddle, and its search for lower states, in the DFT code, 12 runs (81 atoms): 1,148 to 6,731 s each on 32 vCPUs (AMD EPYC, AMD EPYC 9755, Intel Xeon, Intel Xeon 6975P-C).", "single points that steer the search, in the DFT code, with no result as it ran out of memory, 15 runs: 1,319 to 6,458 s each on 16 vCPUs (AMD EPYC, AMD EPYC 9755, Intel Xeon, Intel Xeon 6975P-C, Intel Xeon Platinum 8488C).", "r²SCAN+rVV10 single points that steer the search in the DFT code, 15 runs (81 atoms): 1,059 to 3,333 s each on 32 vCPUs (AMD EPYC, AMD EPYC 9755, Intel Xeon).", "r²SCAN+rVV10 single points that steer the search in the DFT code, 3 runs (81 atoms): 783 to 1,045 s each on 16 vCPUs (AMD EPYC, Intel Xeon).", "convergence of a site or saddle in the DFT code, with no result as it ran out of memory, 8 runs: 2,307 to 8,046 s each on 16 vCPUs (AMD EPYC, AMD EPYC 9755, Intel Xeon).", "RPBE relaxation of a bulk metal in the DFT code (1 atoms): 7 s on 8 vCPUs (AMD EPYC).", "RPBE relaxation of a clean slab, 2 runs (80 atoms): 289 to 915 s each on 16 vCPUs (AMD EPYC, Intel Xeon).", "RPBE single point of a clean slab, with the search for lower states, in the DFT code (80 atoms): 1,464 s on 16 vCPUs (Intel Xeon).", "RPBE states of a free atom in the DFT code (1 atoms): 9 s on 8 vCPUs (AMD EPYC).", "RPBE points that settle a minimum, and its search for lower states, in the DFT code, 3 runs (81 atoms): 2,717 to 3,557 s each on 16 vCPUs (AMD EPYC, Intel Xeon).", "RPBE points that settle a saddle, and its search for lower states, in the DFT code, 10 runs (81 atoms): 746 to 11,140 s each on 16 vCPUs (AMD EPYC, Intel Xeon)."]}